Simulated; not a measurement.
{"formula": "BaGa4O7", "space_group": "Pmn2_1", "property": "point defect", "of": {"defect": "F on O's site", "site": ["O", "4b", 0.1265, 0.7232, 0.8597]}, "method": {"name": "r²SCAN supercell at one k-point, searched from several starting structures in PBEsol, corrected for its size, and set against HSE06's band edges", "program": "VASP 6.6.1, with our DFT code for the band edges and the permittivity, and pydefect 0.10.1 for the correction"}, "notes": ["The remaining notes are on the crystal's structure and ground state.", "The gap in r²SCAN is typically 20 to 30% too narrow, by our tests."], "caution": "Some of these results are doubtful; see the notes after them.", "structure": {"cell": {"a": 13.109, "b": 5.237, "c": 4.985}, "sites": [["Ba", "2a", 0, 0.1772, 0], ["Ga", "4b", 0.1172, 0.6782, 0.4955], ["Ga", "4b", 0.249, 0.1871, 0.4841], ["O", "2a", 0, 0.8244, 0.3799], ["O", "4b", 0.1265, 0.7232, 0.8597], ["O", "4b", 0.1282, 0.3399, 0.4109], ["O", "4b", 0.2319, 0.8505, 0.3551]], "relaxed_in": "r²SCAN", "starting_structure": "a calculated one from the Alexandria database"}, "values": {"host_band_gap_eV": 4.58, "stable_charges": [1, -1], "transition_levels": [{"charges": "+1/-1", "above_valence_band_eV": 3.92, "below_conduction_band_eV": 0.66}], "formation_energy_with_fermi_level_at_valence_band_top_eV": {"+1": -2.49, "-1": 5.35}, "formation_energy_with_fermi_level_in_mid_gap_eV": -0.2, "growth_for_these_energies": {"favours_the_defect": "most", "chemical_potentials_from_elements_at_0_K_eV": {"F": -4.55, "O": -3.38}, "in_equilibrium_with": ["the phases into which the crystal would decompose, in its place", "solid Ba₂Ga₆O₁₁ from the Materials Project", "solid BaGa₁₂O₁₉ from the Materials Project", "solid BaF₂ from the Materials Project", "solid GaO from our own calculations"]}}, "ground_state": {"method": "r²SCAN", "program": "our DFT code", "energy_above_hull_meV_per_atom": 37, "magnetic_order": "none"}, "notes_on_the_results": {"notes": ["Charges from +1 to −1 were calculated, in a supercell of 96 atoms whose images lie 10.5 Å apart. There, at one mean-value k-point, away from Γ, VASP relaxed 14 defect structures with PBEsol, and then, with r²SCAN, the best at each charge that the defect held. A relaxation stops, often at its first step in the second functional, once it is predicted to gain under 4 meV more in the first or 8 meV in the second, and that gain is counted. One that runs out of steps may have up to 50 meV left. The size correction (after Kumagai and Oba) uses a static permittivity of 10.8 to 15.2 by axis. Of three sites it is on the one that is lowest at a charge of +1, by 0.29 and 0.91 eV in PBEsol. Its other charges were started only there, and on another site its levels may differ. Of the four sites that O has, only three were calculated.", "Aligned by the mean electrostatic potential, HSE06's valence-band top lies 0.78 eV below r²SCAN's, and its conduction-band bottom 0.35 eV above r²SCAN's, whose gap is 3.45 eV with the supercell's settings. Unless it is said below, a deep level stays put while those edges move, so its depth changes by that edge's shift.", "The level (+1/−1) takes more than one electron at once (negative U), and there the charge 0 lies 0.12 eV higher with its electron self-trapped (and its self-interaction taken out).", "At a charge of +1, it has 2 Ga at 1.89 to 2.05 Å, where O had 2 Ga at 1.81 to 1.83 Å, and lies 0.3 Å off the site. At a charge of −1, it has 2 Ga at 1.97 to 2.22 Å and 1 Ba at 2.41 Å, where O had 2 Ga at 1.81 to 1.83 Å (of which 1 Ga is now 3.27 Å away), and lies 1.7 Å off the site.", "These energies put the crystal 31 meV per atom above its competing phases of other formulas, so it is taken as level with them, which narrows the chemical potentials' range or fixes them.", "The following capture's numbers are only for information, and aren't settled, since one of its two states is never stable. At a charge of 0 the defect can capture a hole from the valence-band top, which frees 4.04 eV. The atoms then move, by 5.8 amu^½ Å in mass-weighted distance, and give 2.06 eV to phonons, so the emission peaks at 1.98 eV. Of that relaxation, 0.41 eV is the correction for the cell's size, mostly for the ions' polarisation beyond it. The motion and its forces are only those within the cell. By the forces that set off that motion, the phonons' mean energy is 44 meV, and so the Huang–Rhys factor is 47. That makes the band 0.71 eV wide at half its height in the cold, and 0.85 eV at 300 K. The two states' parabolas cross 0.48 eV up, which is the classical barrier to capture without light. Any error in HSE06's gap passes into these energies. This capture is at the level (+1/0), 4.04 eV above the valence-band top and 0.54 eV below the conduction-band bottom. That isn't among the levels above, since the state at a charge of 0 misses being stable by 0.12 eV where it comes nearest. In that state the electron traps itself. 44% of its orbital is on one Ga, with 24% in all on two O and 9% on one F nearby. The Ga's 3 bonds to O, of 1.78 to 1.85 Å, lengthen by 0.10 Å, and its bond to F, of 1.89 Å, lengthens by 0.38 Å. The Ga moves 0.32 Å relative to those neighbours.", "With the Fermi level at the valence-band top, the formation energy is 1.55 eV at a charge of 0. By these runs that charge is never stable.", "F₂ and O₂ are taken as no richer than at 1000 K and 1 bar, and all else is at 0 K. With the Fermi level less than 2.49 eV above the valence-band top its energy is below zero, so it would form until it had pushed the Fermi level back.", "Only the nearest neighbours are listed, so longer bonds may be left out. HSE06 often makes so wide a gap too narrow, by a few tenths of an eV or, in the widest, by over 2 eV, so levels may lie further from one edge or both than is given, and one just inside the true gap may be missed. The edges' error also passes into the formation energies of charged states, and of those with a shallow or localised carrier.", "The remaining notes are on the crystal's structure and ground state.", "The crystal lies 37 meV per atom above another structure of this formula, one built by analogy with a form of BaFe₄O₇, in space group P6_3/m."], "on_the_method": {"known_error": "Twenty donors' levels were 0.15 eV from measured ones on average, but the seven deeper than 0.1 eV were 0.4 off and the worst 1.4; formation energies were 0.5 eV off for Schottky and Frenkel pairs, nearly all in halides, and a like calculation of neutral oxygen vacancies was 0.8 eV off."}}, "run_times": {"this_property": ["Our DFT code, r²SCAN single point (24 atoms, 32 k-points): 17 s on 4 vCPUs (AMD EPYC).", "Our DFT code, HSE06 single point (24 atoms, 18 k-points): 84 s on 16 vCPUs (AMD EPYC).", "Our DFT code, r²SCAN single point with band energies (24 atoms, 64 k-points, bands at 4 k-points): 24 s on 4 vCPUs (AMD EPYC).", "Our DFT code, r²SCAN DFPT Γ-point phonons, permittivity and Born charges with their ground state (24 atoms, 32 k-points, further k-points of its own for the field's response): 2.0 min on 16 vCPUs (AMD EPYC).", "pydefect, finite-size charge corrections, 17 runs: 2 to 4 s each on 4 vCPUs (AMD EPYC), summing to 43 s.", "Its runs, timed or not, include those on the perfect crystal, and any on an element, but not those behind its hull of competing phases."]}}